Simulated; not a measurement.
{"formula": "SrIr2Sn2", "space_group": "P4/nmm", "property": "band gap", "method": {"name": "HSE06, without phonons or spin–orbit coupling", "program": "dft", "known_error": "In our tests HSE06 closed several narrow gaps, of up to 0.3 eV, and an optical one of 0.75 eV. A zero can also be false where the real crystal has a lower symmetry."}, "caution": "The crystal's structure or ground state is in some doubt; see the notes after the results.", "values": {"band_gap_eV": 0.0, "band_gap_with_spin_orbit_eV": null}, "structure": {"origin_choice": 2, "cell": {"a": 4.506, "c": 10.946}, "sites": [["Sr", "2c", 0.25, 0.25, 0.2436], ["Ir", "2a", 0.75, 0.25, 0], ["Ir", "2c", 0.25, 0.25, 0.6304], ["Sn", "2b", 0.75, 0.25, 0.5], ["Sn", "2c", 0.25, 0.25, 0.8725]], "relaxed_in": "r²SCAN", "starting_structure": "a calculated one from the Open Quantum Materials Database"}, "ground_state": {"method": "r²SCAN", "program": "dft", "energy_above_hull_meV_per_atom": 0, "band_gap_eV": 0.0, "band_gap_with_spin_orbit_eV": 0.0, "magnetic_order": "none"}, "notes_on_the_results": {"notes": ["HSE06 with spin–orbit coupling wasn't run, since so plain a metal would have no gap with it either.", "The remaining notes are on the crystal's structure and ground state.", "Learned potentials relaxed some other structures of this formula and put them higher, and DFT didn't calculate them, so one may still be lower."]}, "run_times": {"this_property": ["HSE06 single point with band energies (10 atoms, 72 k-points, bands at 9 k-points): 23 s on 16 vCPUs (AMD EPYC)."]}}